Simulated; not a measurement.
{"formula": "V2O4F", "space_group": "Cc", "property": "electronic permittivity and Born charges", "method": {"name": "HSE06 perturbation theory, with the ions held, on the structure from r²SCAN+U (U = 1 eV on V), in its magnetic order and averaged over that order's domains", "program": "dft", "known_error": "In our tests of HSE06 on 15 magnetic insulators, beside four in which it gave no value or didn't finish, the electronic permittivity was typically 6% from the measured one, and no crystal's mean error was much over 10%, except in two compounds of Eu, whose values were 20 and 51% too high."}, "notes": ["The indices and the reflectance, at normal incidence, hold well below the gap and above the vibrations, and the polarisability is by Clausius and Mossotti's relation. A single permittivity is a mean over directions, and the single index and the reflectance follow from the mean electronic permittivity. The principal indices are listed lowest first, and the birefringence is their spread.", "Tensors have x along a and y in the plane of a and b, and a Born tensor is that of the atom at its site's listed position, with a row for each direction of the field. An element's sites are numbered in the structure's order.", "The structure's stability wasn't tested in HSE06.", "The remaining notes are on the crystal's structure and ground state.", "r²SCAN+U can choose the wrong magnetic order, or give one to a crystal that really has none.", "A U can give moments to a compound with one d electron that really has none, as it does the metal SrVO₃, and VO₂, whose ions really pair."], "caution": "Some of these results are doubtful; see the notes after them.", "structure": {"cell": {"a": 6.966, "b": 8.7, "c": 7.202, "beta": 114.46}, "sites": [["V", "4a", 0, 0.0245, 0], ["V", "4a", 0.004, 0.3373, 0.728], ["O", "4a", 0.0051, 0.0544, 0.2252], ["O", "4a", 0.2085, 0.4473, 0.8687], ["O", "4a", 0.3005, 0.0581, 0.0699], ["O", "4a", 0.4285, 0.2789, 0.3713], ["F", "4a", 0.0853, 0.2072, 0.5765]], "relaxed_in": "r²SCAN+U (U = 1 eV on V)", "starting_structure": "a calculated one from the Alexandria database"}, "values": {"electronic_permittivity": 3.77, "refractive_index": 1.94, "principal_refractive_indices": [1.875, 1.881, 2.066], "birefringence": 0.191, "reflectance_below_the_gap": 0.103, "electronic_polarisability_Å3_per_formula_unit": 11.4, "electronic_permittivity_tensor": [[3.83, 0, 0.36], [0, 3.52, 0], [0.36, 0, 3.98]], "born_charges_e": [{"site": "V1", "mean": 5.27, "tensor": [[5.15, 1.24, -0.63], [1.43, 4.42, -0.28], [0.39, -0.11, 6.25]]}, {"site": "V2", "mean": 4.33, "tensor": [[4.29, 0.3, 1.43], [0.8, 4.52, -0.35], [0.42, -0.51, 4.2]]}, {"site": "O1", "mean": -2.19, "tensor": [[-1.65, -0.15, 1.31], [-0.27, -0.96, 0.48], [1.13, 0.16, -3.97]]}, {"site": "O2", "mean": -2.2, "tensor": [[-3.18, -1.75, -1.75], [-1.64, -1.78, -1.25], [-1.23, -0.95, -1.64]]}, {"site": "O3", "mean": -2.07, "tensor": [[-2.86, -1.26, -1.43], [-1.17, -1.23, -0.79], [-1.75, -1.09, -2.11]]}, {"site": "O4", "mean": -1.99, "tensor": [[-1.02, 0.88, 0.7], [1.12, -3.21, -1.72], [0.67, -1.54, -1.74]]}, {"site": "F", "mean": -1.16, "tensor": [[-0.73, 0.49, 0.37], [0.46, -1.77, -0.7], [0.37, -0.85, -0.98]]}]}, "ground_state": {"method": "r²SCAN+U", "program": "dft", "energy_above_hull_meV_per_atom": 61, "magnetic_order": "antiferromagnetic"}, "notes_on_the_results": {"notes": ["Where the gap without exact exchange is narrow or closed, as it is here, HSE06's electronic permittivity can be far off."]}, "run_times": {"this_property": ["HSE06 single point (28 atoms, 24 k-points, spin-polarised): 15 min on 16 vCPUs (AMD EPYC).", "HSE06 DFPT permittivity and Born charges with their ground state (28 atoms, 24 k-points, spin-polarised): 69 min on 32 vCPUs (AMD EPYC).", "Together these used 41 vCPU-hours."]}}